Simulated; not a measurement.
{"formula": "Na2PtO3", "space_group": "C2/c", "property": "lattice thermal conductivity", "of": {"temperature_K": 300}, "method": {"name": "the phonons' Boltzmann equation with three-phonon, four-phonon and isotope scattering, and wave-like tunnelling between branches, on forces from r²SCAN", "program": "The DFT code, phono3py 4.13 and FourPhonon 1.3, with our own scripts for the force constants", "known_error": "In our test of r²SCAN near 300 K on 44 crystals that are bonded in three dimensions, it lay typically 13% above single crystals' measured values and 50% above polycrystals', and one in ten was off by a factor of 2."}, "notes": ["The conductivity is a mean over directions, for the perfect lattice as it is at 0 K, whether or not that survives to this temperature.", "The force constants were fitted to the forces in 70 randomly displaced supercells, with Born charges found by perturbation theory with r²SCAN.", "The strongest bonds set the cubic forces' share, which says little of a loosely held atom.", "The carriers' medians are weighted by the heat that each mode carries, and that of the free path needn't be the product of the other two. These medians follow whichever modes still carry the heat, so more scattering can raise them.", "The carriers' speed along a direction is only its part that way, and the figures that name no direction are of the mean.", "Branches are counted from the lowest at each wavevector.", "The phonons' mesh has 210 wavevectors, and a listed mode's share of the heat is that of all its equivalent wavevectors together. The modes nearest Γ also stand for the longer waves that the mesh misses, so their shares, and those of the lowest frequencies, depend on the mesh.", "Tunnelling between branches is in the conductivity, and is left out of the shares of the heat and of the medians.", "An element's sites are numbered in the order in which the structure lists them.", "Wavevectors q are in the reciprocal axes of the conventional cell.", "The values leave out spin–orbit coupling.", "The remaining notes are on the crystal's structure and ground state.", "A real form can lie above another if it is made at high pressure or temperature. DFT can also misrank two forms, as r²SCAN puts rutile above anatase, and hcp Co above bcc.", "In our tests on compounds of Rh, Ir, Pd, Pt or Au with oxygen or a halogen, the gap in r²SCAN was typically 30 to 50% narrower than HSE06's, which may itself be too wide."], "structure": {"cell": {"a": 5.432, "b": 9.411, "c": 10.655, "beta": 99.92}, "sites": [["Na", "4c", 0.25, 0.25, 0], ["Na", "4e", 0, 0.5848, 0.25], ["Na", "8f", 0.239, 0.4202, 0.4999], ["Pt", "4e", 0, 0.2506, 0.25], ["Pt", "4e", 0, 0.9176, 0.25], ["O", "8f", 0.1037, 0.0843, 0.1454], ["O", "8f", 0.1451, 0.2354, 0.6453], ["O", "8f", 0.1449, 0.4043, 0.1455]], "relaxed_in": "r²SCAN", "starting_structure": "a measured one from the Crystallography Open Database"}, "values": {"conductivity_W_per_m_K": 9.9, "conductivity_by_axis_W_per_m_K": {"a": 13, "b": 13, "c": 4.5}, "principal_conductivities_W_per_m_K": [4.2, 13, 13], "isotopically_pure_conductivity_W_per_m_K": 10, "conductivity_in_100_nm_grains_W_per_m_K": 7.0, "conductivity_by_axis_within_one_100_nm_grain_W_per_m_K": {"a": 9.1, "b": 8.9, "c": 3.0}, "frequency_below_which_heat_is_carried_in_100_nm_grains_cm-1": {"50%": 93, "90%": 197}, "percent_of_heat_by_the_lowest_three_branches_in_100_nm_grains": 46, "lattice_thermal_diffusivity_mm2_per_s": 3.4, "isochoric_heat_capacity_MJ_per_m3_K": 2.92, "heat_carriers": {"median_free_path_nm": 38, "median_speed_km_per_s": 2.9, "median_lifetime_ps": 12, "percent_of_heat_capacity_that_carries_half_the_heat": 2.2}, "heat_carriers_along_the_best_direction": {"median_speed_km_per_s": 2.4, "median_lifetime_ps": 12, "percent_of_heat_capacity_that_carries_half_the_heat": 1.4}, "heat_carriers_along_the_worst_direction": {"median_speed_km_per_s": 1.7, "median_lifetime_ps": 16, "percent_of_heat_capacity_that_carries_half_the_heat": 0.57}, "frequency_below_which_heat_is_carried_cm-1": {"50%": 86, "90%": 161}, "percent_of_heat_by_frequency_cm-1": {"0 to 50": 16, "50 to 75": 21, "75 to 100": 27, "100 to 125": 18, "125 to 150": 6, "150 to 175": 2, "175 to 200": 2, "200 to 225": 2, "over 225": 5}, "percent_of_heat_by_branch": {"1": 20, "2": 17, "3": 15, "4": 10, "5": 15, "6": 9, "7 to 72": 13}, "modes_that_carry_the_most_heat": [{"branch": 3, "at": "q = (1/7, 1/5, 0)", "equivalent_wavevectors": 4, "frequency_cm-1": 62, "speed_km_per_s": 5.4, "lifetime_ps": 21, "percent_of_heat": 2.8}, {"branch": 2, "at": "q = (1/7, 2/5, −1/3)", "equivalent_wavevectors": 4, "frequency_cm-1": 53, "speed_km_per_s": 3.0, "lifetime_ps": 65, "percent_of_heat": 2.2}, {"branch": 3, "at": "q = (0, 1/5, 0)", "equivalent_wavevectors": 2, "frequency_cm-1": 40, "speed_km_per_s": 5.6, "lifetime_ps": 29, "percent_of_heat": 1.9}, {"branch": 3, "at": "q = (0, 0, 1/3)", "equivalent_wavevectors": 2, "frequency_cm-1": 47, "speed_km_per_s": 4.0, "lifetime_ps": 30, "percent_of_heat": 1.7}, {"branch": 4, "at": "q = (1/7, 2/5, 0)", "equivalent_wavevectors": 4, "frequency_cm-1": 90, "speed_km_per_s": 5.0, "lifetime_ps": 15, "percent_of_heat": 1.4}, {"branch": 3, "at": "q = (1/7, 0, 0)", "equivalent_wavevectors": 2, "frequency_cm-1": 50, "speed_km_per_s": 5.5, "lifetime_ps": 16, "percent_of_heat": 1.3}, {"branch": 1, "at": "q = (1/7, 1/5, 1/3)", "equivalent_wavevectors": 4, "frequency_cm-1": 48, "speed_km_per_s": 3.0, "lifetime_ps": 35, "percent_of_heat": 1.3}, {"branch": 2, "at": "q = (1/7, 1/5, −1/3)", "equivalent_wavevectors": 4, "frequency_cm-1": 42, "speed_km_per_s": 2.9, "lifetime_ps": 32, "percent_of_heat": 1.3}], "heat_capacity_weighted_anharmonic_linewidth_percent_of_frequency": 1.1, "cubic_forces_at_classical_thermal_displacements_percent_of_harmonic": 16, "four_phonon_percent_of_heat_carrying_phonons_scattering": 10, "tunnelling_percent_of_conductivity": 4}, "ground_state": {"method": "r²SCAN", "program": "dft", "energy_above_hull_meV_per_atom": 6, "magnetic_order": "none"}, "notes_on_the_results": {"notes": ["The direction of the lowest principal value lies along the normal to a and b.", "The conductivity would be 16% higher without four-phonon scattering, and unchanged in the relaxation-time approximation.", "Our own correction for the longest sound waves, which phono3py's mesh samples poorly, gives 8% of the conductivity.", "The grains' walls are taken to scatter every phonon. The conductivity in grains includes 0.36 W/(m K) of tunnelling, which was calculated again with the walls' scattering added to the modes' widths. The values by axis within one grain include tunnelling.", "Tunnelling isn't calculated again for the mean values without four-phonon scattering and with one isotope of each element, but is held at 0.35 W/(m K).", "By the fitted force constants, the lowest optical mode at Γ is 62 cm⁻¹, moving the atoms mostly along a, with 80% of its kinetic energy on Pt (40% on Pt1 and 40% on Pt2) and 16% on O; and the lowest mode of the waves that double the cell, at q = (0, 0, 1/2), is 42 cm⁻¹, moving the atoms mostly along a, with 72% of its kinetic energy on Pt (36% on Pt1 and 36% on Pt2), 16% on O and 12% on Na. A mode can be low because its atoms are heavy, so these shares needn't show which atom is held most loosely.", "A separate calculation of its harmonic spectrum, by frozen waves, found no imaginary mode at its own wavevectors.", "The remaining notes are on the crystal's structure and ground state.", "The crystal lies 6 meV per atom above another structure of this formula, a measured one (COD 1539411) in space group Fddd."]}, "run_times": {"this_property": ["Drawing of randomly displaced supercells: 2 s on 4 vCPUs (Intel Xeon).", "r²SCAN single point, 74 runs: from 6 s (72 atoms, 2×2×2 k-mesh) to 94 s (120 atoms, 2×2×2 k-mesh) on 16 vCPUs, summing to 19 min.", "r²SCAN DFPT permittivity and Born charges with their ground state (24 atoms, 60 k-points, further k-points of its own for the field's response): 17 s on 16 vCPUs (AMD EPYC).", "phono3py and FourPhonon, phonon Boltzmann transport with three-phonon scattering and randomly sampled four-phonon processes, after a fit of force constants to given forces (24 atoms, 210 three-phonon q-points): 6.5 min on 16 vCPUs (AMD EPYC).", "Together these used 7.0 vCPU-hours."]}}